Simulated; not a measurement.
{"formula": "NbAu8", "space_group": "I4/mmm", "property": "plasma frequency and Fermi velocity", "method": {"name": "r²SCAN", "program": "The DFT code and BoltzTraP2 26.3.1", "known_error": "In our tests on 28 metals, its plasma frequencies missed the measured ones by 13% in the median and were mostly too high, most of all in the magnets Fe and FeSn, at 1.7 and 2.6 times the measured."}, "notes": ["BoltzTraP2 interpolated the bands from 12075 irreducible k-points. The sums over the Fermi surface are at 300 K, without spin–orbit coupling, averaged over magnetic domains. The plasma frequency is Drude's, unscreened. All electrons are taken to have one mean free path λ, which isn't calculated. Correlations that make electrons heavier are left out.", "These are the figures of the magnetic order that is given, and can change much with that order."], "caution": "The crystal's structure or ground state is in some doubt; see the notes after the results.", "values": {"plasma_frequency_eV": 3.09, "rms_fermi_velocity_1e5_m_per_s": 3.49, "resistivity_times_mean_free_path_1e-16_ohm_m2": 20.8, "lowest_plasma_frequency_eV": 2.69, "highest_plasma_frequency_eV": 3.75, "resistivity_times_mean_free_path_along_best_axis_1e-16_ohm_m2": 14.1, "resistivity_times_mean_free_path_along_worst_axis_1e-16_ohm_m2": 27.1}, "structure": {"cell": {"a": 8.972, "c": 3.941}, "sites": [["Nb", "2a", 0, 0, 0], ["Au", "8h", 0.3384, 0.3384, 0], ["Au", "8i", 0.3301, 0, 0]], "relaxed_in": "r²SCAN", "starting_structure": "a calculated one from the Alexandria database"}, "ground_state": {"method": "r²SCAN", "program": "dft", "energy_above_hull_meV_per_atom": 86, "magnetic_order": "antiferromagnetic", "kind_of_order_is_decided_in_this_method": false}, "notes_on_the_results": {"notes": ["The plasma frequency is 2.69 eV in the ab plane and 3.75 along c, with a root mean square of 3.09. On their own k-mesh, these sums have 0.53 states per eV and atom at the Fermi level.", "The resistivity times λ is 27.1 × 10⁻¹⁶ Ω m² in the ab plane and 14.1 along c, with a harmonic mean of 20.8.", "The remaining notes are on the crystal's structure and ground state.", "The magnetic order is undecided, since the lowest states are too close to rank with confidence. Only some starts reach its moments, and DFT often gives such a metal moments that the real one lacks, so this one's may not be real.", "The moments vanish in a run with spin–orbit coupling, so the magnetic order that is given may exist only without it."]}, "run_times": {"this_property": ["r²SCAN single point with band energies, 78 runs (18 atoms, 324 k-points, spin-polarised): from 54 s (bands at 72 k-points) to 4.5 min (bands at 281 k-points) on 16 vCPUs, summing to 3.4 h.", "BoltzTraP2, band interpolation and Boltzmann transport, 4 runs (18 atoms, 18 bands): from 4 s (196 irreducible k-points) to 18 s (1,482 irreducible k-points) on 4 vCPUs, summing to 32 s.", "BoltzTraP2, band interpolation and Boltzmann transport, 2 runs (18 atoms, 18 bands): 47 s (4,181 irreducible k-points) and 7.6 min (12,075 irreducible k-points) on 32 vCPUs (AMD EPYC).", "Together these used 59 vCPU-hours."]}}